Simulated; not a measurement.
{"formula": "SrNiCu", "space_group": "P-6m2", "property": "electric field gradients and quadrupole couplings", "method": {"name": "r²SCAN", "program": "our DFT code", "known_error": "In our tests on 74 crystals, 83 quadrupole couplings of various elements lay typically 10% from the measured ones, and within 25% four times in five, though small ones can be far off."}, "notes": ["The gradients are for atoms at rest. Vzz is the tensor's principal value of largest size. A coupling is the size of eQVzz/h, for the isotope's tabulated quadrupole moment Q (Stone, IAEA, INDC(NDS)-0833, 2021).", "The gradient at Ni is less sure than the known error says. In our repeats of gradients over 0.3 × 10²¹ V/m² that passed our other checks, our DFT code's and VASP's sizes differed by over a quarter at 17 of 48 sites of Ni and 12 of 44 of Ir, against 4% of all others."], "caution": "Some of these results are doubtful; see the notes after them.", "structure": {"cell": {"a": 4.088, "c": 4.317}, "sites": [["Sr", "1a", 0, 0, 0], ["Ni", "1d", "1/3", "2/3", 0.5], ["Cu", "1f", "2/3", "1/3", 0.5]], "relaxed_in": "r²SCAN", "starting_structure": "a calculated one from the Alexandria database"}, "values": {"sites": {"Sr": {"Vzz_1e21_V_per_m2": -5.45, "asymmetry": 0.0, "isotope": "87Sr", "quadrupole_coupling_size_MHz": 40.2, "highest_NQR_line_MHz": 6.7}, "Ni": {"Vzz_1e21_V_per_m2": 0.49, "asymmetry": 0.0, "isotope": "61Ni", "quadrupole_coupling_size_MHz": 1.92, "highest_NQR_line_MHz": 0.959}, "Cu": {"Vzz_1e21_V_per_m2": 2.93, "asymmetry": 0.0, "Vzz_axis": "along c", "isotope": "63Cu", "quadrupole_coupling_size_MHz": 15.6, "highest_NQR_line_MHz": 7.8}}}, "ground_state": {"method": "r²SCAN", "program": "our DFT code", "energy_above_hull_meV_per_atom": 107, "magnetic_order": "none"}, "notes_on_the_results": {"notes": ["By Löwdin's projections, Cu's d orbitals hold 9.75 electrons, and dxy + dx²−y² − (dxz + dyz)/2 − dz² is −0.04, with z along the axis of Vzz. These counts move charge from anions to cations, so they compare only between sites with like neighbours, and to about 0.03 electron. A positive imbalance makes Vzz more positive, but uneven p orbitals, which aren't counted, often outweigh it.", "At Sr and Ni, a coarser mesh of k-points may change the gradient by up to a quarter, or by 0.04 × 10²¹ V/m² where it is small."]}, "run_times": {"this_property": ["Our DFT code, r²SCAN single point with electric field gradients (3 atoms, 18,954 k-points): 40 s on 16 vCPUs (Intel Xeon).", "Our DFT code, r²SCAN single point with electric field gradients (3 atoms, 7,600 k-points): 57 s on 4 vCPUs (Intel Xeon).", "Our DFT code, r²SCAN single point (3 atoms, 3,840 k-points): 53 s on 4 vCPUs (Intel Xeon).", "Together these used 18 vCPU-minutes."]}}